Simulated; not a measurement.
{"property": "binding of a point defect to a dislocation", "host": "AlP", "host_structure": "zinc-blende", "dislocation": "30° Shockley partial", "burgers_vector": "1/6⟨112⟩, 2.24 Å long", "line": "⟨110⟩", "glide_plane": "{111}", "core": "Al core", "form": "glide set, with its core atoms paired along the line", "defect": "Sn in place of Al", "series": ["Substitutes for Al, and its vacancy, at the 30° Shockley partial (Al core) in AlP, by defect", "Sn in place of Al at the dislocations of AlP, by dislocation"], "definition": "The defect's energy in the perfect crystal less that at its best place found at the core, each over the same cell without it, so that a positive value means attraction. The defect is defined by the atoms added and removed, and may take any shape. The main value has the Fermi level 55% of the way up each method's own gap, which is about as near to the middle as the clean cores stay neutral in HSE06, and on each side the charge that HSE06 makes stable there, among those found. The cores' own bands keep their filling.", "cell": "A periodic cell of 576 atoms, 15.5 Å long along the line, has two straight dislocations of opposite sign, joined by a ribbon of intrinsic stacking fault. Each lies 19 Å from the nearest other, and the cell was strained to cancel its mean stress, except along the line. The two cores are chemically unlike, and can carry opposite charges, which shifts each one's electrostatic potential. One dislocation takes the defect.", "method": "Plane-wave PAW DFT in our DFT code, at 0 K, with no vibrations or spin–orbit coupling. Every run has a cutoff of 330 eV (the middle of its fade, and below the program's default for many elements) and Gaussian smearing of 0.01 eV. r²SCAN relaxed the structures, at its own lattice. The values in HSE06 and a dielectric-dependent r²SCAN hybrid (13.6% exact exchange, which is 1/ε∞ in r²SCAN) are single points on those. Each supercell's energy follows our DFT code's search for lower electronic states, magnetic ones included. The reference is a perfect supercell of 576 atoms with the same length along the line. Forces are under 0.02 eV/Å, at the k-point (¼, ¼, ¼). Charged cells have Kumagai and Oba's correction, with r²SCAN's static permittivity (a mean of 9.5), and the two cells are aligned by the potential at the atoms farthest from the cores. A charge counts only where our own test finds its carriers bound to the defect, and not spread through the cell or along a core. A carrier that only a hybrid's own relaxation would trap is missed.", "search": "At the core the learned potential PET-MAD made 62 relaxations, from unlike sites and from random leaps. At each charge of the main search another learned potential relaxed 42 starts. DFT relaxed 16 structures: the lowest of those and some sites picked for their strain or bonding, and at other charges its own lowest and some with a bond opened. The perfect crystal was searched likewise, with 4 in DFT.", "known_errors": "This kind of calculation missed its small check against measurements. In Si, r²SCAN binds neutral O 44% and neutral B 90% more strongly than measured, and neutral Au 53% more weakly, though measurements average over sites. A weaker check of sites, mostly against images of nitride alloys, passed with 9 of 10: in eight cases in GaN, AlN and diamond (four from one experiment) r²SCAN puts the solute on the observed side of the core, as its size alone would, and in GaN it picks the dislocation that gathers more Al, but not the one that gathers more Mg. Binding energies in other hosts, and the charge levels, are unchecked. In 15 repeats, a cell with 1.8 times the atoms changed r²SCAN's binding by 0.025 eV (3%) on average, and by up to 0.08 eV (20%) for a charged dopant in GaAs. In 5, a longer line changed it by 0.016 eV (1%) on average. In 29 random cases, two searches from different seeds, one twice as wide and neither with exchanges of atoms, gave main values within 0.05 eV in 25. For a vacancy and an interstitial in SiC they differed by 0.6 and 0.7 eV (19 and 66%). In 6 cases the energy at some charge differed by over 0.1 eV, so the other charges and the levels are less sure. On 67 bindings in 14 semiconductors, r²SCAN in VASP differed by 0.024 eV (2%) on average, and at most by 0.18 eV (43%), for Cu in InP. That leaves out five in which VASP ended in another spin state, and those in which it gave no value. In 58 tests of r²SCAN, PBEsol and RPBE on small cells, these settings gave forces within 0.5% of those at 600 eV with the default cores.", "doubts": ["A charged defect's binding here includes the electrostatic potential of a charged line, which depends on the distance to the other core, and in a real crystal on its screening.", "Some of these results are doubtful; see the notes after them."], "charge": {"at_the_core": 1, "in_the_perfect_crystal": 1}, "binding_energy_eV": {"r²SCAN": 1.14, "HSE06": 1.11, "dielectric-dependent r²SCAN hybrid": 1.16}, "agreement": "All find attraction. They span 0.05 eV, or 4% of their mean size.", "by_charge": {"+3": {"r²SCAN at the core": "3 P + 1 Al at 2.49–2.72 Å, 0.0 μB, but not stable while the clean core is neutral, so the core itself may hold these carriers", "r²SCAN in the perfect crystal": "not calculated"}, "+2": {"r²SCAN at the core": "3 P + 1 Al at 2.49–2.72 Å, 1.0 μB, but not stable while the clean core is neutral, so the core itself may hold these carriers", "r²SCAN in the perfect crystal": "not calculated"}, "+1": {"r²SCAN at the core": "3 P + 1 Al at 2.49–2.71 Å, 0.0 μB", "r²SCAN in the perfect crystal": "4 P at 2.50 Å, 0.0 μB", "binding_eV": {"r²SCAN": 1.14, "HSE06": 1.11}}, "0": {"r²SCAN at the core": "changes the other dislocation's bonds, probably by passing carriers to it", "r²SCAN in the perfect crystal": "leaves electrons in a band"}, "−1": {"r²SCAN at the core": "changes the other dislocation's bonds, probably by passing carriers to it", "r²SCAN in the perfect crystal": "leaves electrons in a band"}}, "charge_levels": {"about": "Transitions between the charges that count, in eV above the perfect crystal's valence edge, so with no shallow, hydrogen-like ones. HSE06 has only the charges that r²SCAN makes stable, or nearly so, in or near its gap, at the core or in the crystal. The core's are given only within the window in which the clean core stays neutral, as judged by the clean array's bands and by opening a bond to trap two carriers. Here it's narrowed by a deeper trap, which separate runs found by relaxing a guest's charged form without the guest.", "r²SCAN": {"crystal's_gap": 1.92, "in_the_perfect_crystal": "none found", "window": [1.04, 1.85], "at_the_core": "none found", "binding_eV_with_the_Fermi_level_at_the_window's_ends": [1.14, 1.14]}, "HSE06": {"crystal's_gap": 2.28, "in_the_perfect_crystal": "none found", "window": [1.26, 2.28], "at_the_core": "none found", "binding_eV_with_the_Fermi_level_at_the_window's_ends": [1.11, 1.11]}}, "by_place": {"about": "r²SCAN's binding at each unlike place that it relaxed, with the charge +1 there and in the perfect crystal.", "columns": ["x from the core's middle (Å)", "y", "the clean site's volume (% over the crystal's)", "nearest atoms", "binding (eV)"], "rows": [[0.1, 0.6, 3.0, "3 P + 1 Al at 2.49–2.71 Å", 1.14], [0.1, 0.6, 4.0, "3 P + 1 Al at 2.48–2.71 Å", 1.11], [0.1, 0.6, 3.0, "3 P + 1 Al at 2.49–2.71 Å", 1.11], [3.3, 0.3, -3.6, "4 P at 2.49–2.54 Å", 0.24], [1.8, -2.8, 4.5, "4 P at 2.52–2.55 Å", 0.22], [-1.0, 3.6, -4.9, "4 P at 2.48–2.50 Å", 0.21], [-9.5, -9.2, 0.1, "4 P at 2.50–2.51 Å", 0.03, "between the dislocations"]]}, "structures_in_r²SCAN": {"about": "Of the main states. Atoms are given in Å from the guest, with z along the line, and at the core y normal to {111}. The crystal's nearest neighbours are 2.37 Å apart. A Löwdin charge depends on its basis, and suits only a comparison of the two places.", "clean_core": {"period_ang": 7.75, "in_7.75_ang_of_line": {"rings_of_3_4_5_or_7_atoms": {"5": 3}, "atoms_without_their_four_usual_neighbours": {"Al bonded to 1 Al and 3 P": 2}}, "shortest_and_longest_bonds_ang": {"Al–P": [2.32, 2.46], "Al–Al": [2.59, 2.59]}, "least_and_greatest_bond_angle_deg": [87, 127]}, "at_the_core": {"ang_from_the_core's_middle": 0.6, "side": "the extra half-plane's (compressed)", "clean_site's_Voronoi_volume_percent_over_the_crystal's": 3.0, "clean_site's_neighbours": {"Al": 1, "P": 3}, "electron's_potential_energy_at_the_clean_site_over_the_far_atoms'_eV": 0.91, "nearest_atoms": "3 P + 1 Al at 2.49–2.71 Å", "ang_off_its_site": 0.1, "host_atoms_that_moved_over_0.3_bonds": 0, "Lowdin_charge_e": 0.39, "moment_added_to_the_cell_muB": 0.0, "charge_correction_eV": 0.08, "atoms": ["Sn 0.00 0.00 0.00", "P 2.19 -1.11 0.41", "P 0.01 2.38 0.79", "P -2.04 -1.04 1.09", "Al -0.07 0.01 -2.71", "Al -3.23 -0.26 -0.87", "Al -1.12 3.09 -1.14", "Al 3.19 -0.26 -1.58", "P -2.13 -1.06 -2.82", "Al 2.26 3.01 0.62", "P -0.03 2.31 -3.09", "Al 1.77 -3.44 -0.01", "Al 3.12 -0.21 2.41", "P -3.27 2.13 -0.97", "Al -1.76 -3.38 1.45", "P 1.91 -1.02 -3.48", "P 3.28 2.12 -1.35", "P -0.54 -4.10 -0.43", "Al -1.13 3.02 2.77"]}, "in_the_perfect_crystal": {"nearest_atoms": "4 P at 2.50 Å", "ang_off_its_site": 0.0, "host_atoms_that_moved_over_0.3_bonds": 0, "Lowdin_charge_e": 0.59, "moment_added_to_the_cell_muB": 0.0, "charge_correction_eV": 0.08, "atoms": ["Sn 0.00 0.00 0.00", "P 1.18 -0.84 -2.04", "P 1.18 -0.84 2.04", "P 0.00 2.50 0.00", "P -2.36 -0.84 0.00", "Al -0.02 0.01 -3.93", "Al -0.02 0.01 3.93", "Al -3.40 0.01 -1.98", "Al -1.15 3.20 1.98", "Al 3.41 0.01 1.95", "Al 3.41 0.01 -1.95", "Al -1.15 3.20 -1.98", "Al 1.13 -3.22 -1.95", "Al -3.40 0.01 1.98", "Al 2.29 3.20 0.00", "Al 1.13 -3.22 1.95", "Al -2.25 -3.22 0.00"]}}, "notes_on_the_results": {"doubts": ["In HSE06 the clean cell would itself take up charge at that Fermi level, so the neutral line isn't the true reference there."]}, "run_times": ["r²SCAN relaxation of the host alone in the dipole's cell, with a search for lower electronic states, in our DFT code (576 atoms): 26 s on one H100.", "a search of a defect's sites and shapes, with the learned potential PET-MAD, 2 runs (576 atoms): 165 to 282 s each on 16 vCPUs (AMD EPYC 9755).", "r²SCAN relaxation of the defect in the dipole's cell, with a search for lower electronic states, in our DFT code, 16 runs (576 atoms): 25 to 70 s each on one H100.", "relaxations with a learned potential, and not DFT, 8 runs (576 atoms): 4 to 6 s each on one shared H100.", "r²SCAN relaxation of the host after the guest has left, in the dipole's cell, with a search for lower electronic states, in our DFT code (576 atoms): 33 s on one H100.", "HSE06 single point of the defect in the dipole's cell, with a search for lower electronic states, in our DFT code, 3 runs (576 atoms): 45 to 47 s each on one H100.", "HSE06 single point of the host alone in the dipole's cell, with a search for lower electronic states, in our DFT code (576 atoms): 45 s on one H100.", "r²SCAN relaxation of carriers that the clean core traps, in the dipole's cell, with a search for lower electronic states, in our DFT code, 2 runs (576 atoms): 24 to 43 s each on one H100.", "HSE06 single point of carriers that the clean core traps, in the dipole's cell, with a search for lower electronic states, in our DFT code (576 atoms): 45 s on one H100.", "dielectric-dependent r²SCAN hybrid single point of the defect in the dipole's cell, with a search for lower electronic states, in our DFT code (576 atoms): 66 s on one H100.", "dielectric-dependent r²SCAN hybrid single point of the host alone in the dipole's cell, with a search for lower electronic states, in our DFT code (576 atoms): 65 s on one H100.", "r²SCAN relaxation of the host alone in the perfect supercell, with a search for lower electronic states, in our DFT code (576 atoms): 24 s on one H100.", "r²SCAN relaxation of the defect in the perfect supercell, with a search for lower electronic states, in our DFT code, 4 runs (576 atoms): 25 to 51 s each on one H100.", "HSE06 single point of the defect in the perfect supercell, with a search for lower electronic states, in our DFT code (576 atoms): 47 s on one H100.", "HSE06 single point of the host alone in the perfect supercell, with a search for lower electronic states, in our DFT code (576 atoms): 44 s on one H100.", "dielectric-dependent r²SCAN hybrid single point of the defect in the perfect supercell, with a search for lower electronic states, in our DFT code (576 atoms): 66 s on one H100.", "dielectric-dependent r²SCAN hybrid single point of the host alone in the perfect supercell, with a search for lower electronic states, in our DFT code (576 atoms): 68 s on one H100."]}